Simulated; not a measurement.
{"formula": "Na2O", "space_group": "Fm-3m", "property": "relaxed structure and ground state", "method": {"name": "revPBE+D3", "program": "dft", "in_general": "The crystal is relaxed with density functional theory in a plane-wave PAW code, using revPBE+D3, with spin. That is revPBE, a GGA functional, with the D3(BJ) correction for dispersion forces. DFT starts from a learned potential's guess (PET-MAD or PET-OMat) where that lies near the starting structure, and from the starting structure too where the guess goes far. A few collinear magnetic orders are tried wherever a moment survives, and the relaxation keeps the starting symmetry unless such an order lowers it. All this is at 0 K, for perfectly ordered crystals, without zero-point energy, spin–orbit coupling or a Hubbard U."}, "values": {"volume_Å3_per_atom": 13.72, "density_g_per_cm3": 2.5, "formation_energy_eV_per_atom": -1.333, "band_gap_eV": 2.25, "least_direct_gap_eV": 2.25, "magnetic_order": "none"}, "structure": {"cell": {"a": 5.48}, "sites": [["Na", "8c", 0.25, 0.25, 0.25], ["O", "4a", 0, 0, 0]], "relaxed_in": "revPBE+D3", "starting_structure": "a measured one from the Crystallography Open Database", "before_relaxation": {"space_group": "Fm-3m", "cell": {"a": 5.55}, "sites": [["Na", "8c", 0.25, 0.25, 0.25], ["O", "4a", 0, 0, 0]]}}, "measured": ["Measured at an unlisted temperature: a = 5.550 Å (Zintl et al., Zeitschrift für Elektrochemie und angewandte physikalische Chemie 40, 588, 1934; COD 1010876). Cells that old were often given in kX units, and so may be 0.2% too short. The relaxed volume is 3.7% smaller."], "notes_on_the_results": {"notes": ["Relaxed Na₂O: space group Fm-3m, 3 atoms in the primitive cell, 13.72 Å³ per atom, 2.50 g/cm³", "Neighbours: Na has 4 O at 2.37 Å [NaO₄ tetrahedron]. O has 8 Na at 2.37 Å [ONa₈ cube]. The shortest Na–Na distance is 2.74 Å.", "Formation energy: −1.333 eV per atom, from bcc Na (space group Im-3m) and O₂ molecules.", "Magnetism: no moments survive from a start with parallel spins.", "Band gap (revPBE+D3): 2.25 eV, direct, at Γ. The valence bands are as high at a point near k = (0.25, 0.25, 0), to within 0.01 eV. Here k is in the reciprocal axes of the conventional cell."]}, "run_times": {"this_calculation": ["revPBE+D3 single point, 2 runs (3 atoms): 4 s (6×6×6 k-mesh, spin-polarised) and 4 s (1,024 k-points) on 4 vCPUs (AMD EPYC).", "revPBE+D3 relaxation (3 atoms, 6×6×6 k-mesh, 4 steps): 5 s on 4 vCPUs (AMD EPYC).", "revPBE+D3 single point with band energies, 2 runs (3 atoms, 6×6×6 k-mesh): 3 s (bands at 9 k-points) and 4 s (bands at 69 k-points) on 4 vCPUs (AMD EPYC).", "s-dftd3, D3 dispersion energies at several volumes (3 atoms): 1 s on 4 vCPUs (AMD EPYC).", "Together these used 84 vCPU-seconds."]}}